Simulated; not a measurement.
{"series": "AlCl3I* → AlCl3* + I*, on the clean faces of conductors", "what_changes": "the face", "about": "These values are gathered from the members' own records, and the series may have further members that aren't given here. A pair of members is compared in the methods that have both. The methods disagree on it if two put it in opposite orders, each by more than any stated margin, and it's otherwise too close to tell if one is within that margin. Signs are counted likewise. A percentage is null where the mean size is within the margin. Agreement between methods doesn't show that they're right.", "quantities": [{"quantity": "the reaction's energy, in eV", "methods_and_checks": ["Plane-wave PAW DFT. rev-vdW-DF2 made the structures and vibrations, from starts that learned potentials proposed, and r²SCAN+rVV10, optB88-vdW and RPBE are single points on those structures. optB88-vdW is close kin to rev-vdW-DF2, so their agreement shows little, and RPBE has no dispersion, so it binds large fragments too weakly. A star marks what is adsorbed. Each fragment is alone in its cell on a clean face, where a film that grows is crowded and rough. Energies are electronic, with no zero-point energy unless they say so. Against 9 binding energies of H, O and small molecules on Ru, Rh and Ir, derived from measurements, the mean absolute error was 0.33 eV (29% of the mean size) in rev-vdW-DF2, 0.49 (43%) in r²SCAN+rVV10, 0.33 (29%) in optB88-vdW and 0.29 (25%) in RPBE. In rev-vdW-DF2, all of them were too strong. RPBE's error is mostly that of NH₃ and two alkanes, which it binds too weakly or not at all. In rev-vdW-DF2, 7 differences between them of over 0.2 eV (0.61 on average) were 25% off, and 100% had the right sign. So rev-vdW-DF2 missed our pass mark (0.2 eV and 25%, with differences under 50% off and 85% right in sign). Trends between faces are barely tested. No measured case had a halogen, a precursor or a large ligand, or was on Mo or a compound. In all 26 whole reactions that were checked against tabulated enthalpies (of metal halides, carbonyls and RuO₄), all four methods put the way from the gaseous precursor to the film too far uphill, by a mean 1.6 to 1.9 eV a molecule (47% to 57% of the mean size). Their spread doesn't show this error, and how it's shared among the steps is unknown."], "members": [{"member": "Al₃Sc(111)", "rev-vdW-DF2": -0.68, "r²SCAN+rVV10": -0.7, "optB88-vdW": -0.61, "RPBE": -0.54}, {"member": "Al₃Ta(110)", "rev-vdW-DF2": -0.34, "r²SCAN+rVV10": -0.39, "optB88-vdW": -0.37, "RPBE": -0.53}, {"member": "Al₃Ti(110)", "rev-vdW-DF2": -0.86, "r²SCAN+rVV10": -0.93, "optB88-vdW": -0.74, "RPBE": -0.7}, {"member": "D0₂₃-ZrAl₃(110)", "rev-vdW-DF2": -1.15, "r²SCAN+rVV10": -1.2, "optB88-vdW": -1.02, "RPBE": -1.0}, {"member": "γ-TiAl(110)", "rev-vdW-DF2": -0.64, "r²SCAN+rVV10": -0.69, "optB88-vdW": -0.54, "RPBE": -0.5}, {"member": "η₂-CuAl(001)", "rev-vdW-DF2": -0.35, "r²SCAN+rVV10": -0.39, "optB88-vdW": -0.36, "RPBE": -0.58}, {"member": "θ-CuAl₂(001)", "rev-vdW-DF2": -0.17, "r²SCAN+rVV10": -0.23, "optB88-vdW": -0.17, "RPBE": -0.28}, {"member": "θ-CuAl₂(101)", "rev-vdW-DF2": -0.67, "r²SCAN+rVV10": -0.91, "optB88-vdW": -0.66, "RPBE": -0.89}], "agreement": {"margin": 0.05, "all methods but RPBE": {"on_each_member's_sign": {"agree": 8, "disagree": 0}, "on_each_pair's_order": {"agree": 23, "disagree": 0, "too_close_to_tell": 5}}, "all methods": {"on_each_member's_sign": {"agree": 8, "disagree": 0}, "on_each_pair's_order": {"agree": 19, "disagree": 2, "too_close_to_tell": 7}}, "r²SCAN+rVV10 against rev-vdW-DF2": {"on_each_member's_sign": {"agree": 8, "disagree": 0}, "on_each_pair's_order": {"agree": 23, "disagree": 0, "too_close_to_tell": 5}, "mean_difference": -0.0725, "mean_absolute_difference_as_percent_of_the_mean_size": 11.9, "mean_absolute_difference_in_changes_between_members_as_percent_of_their_mean_size": 16.4}, "optB88-vdW against rev-vdW-DF2": {"on_each_member's_sign": {"agree": 8, "disagree": 0}, "on_each_pair's_order": {"agree": 24, "disagree": 0, "too_close_to_tell": 4}, "mean_difference": 0.0487, "mean_absolute_difference_as_percent_of_the_mean_size": 9.7, "mean_absolute_difference_in_changes_between_members_as_percent_of_their_mean_size": 20.3}, "RPBE against rev-vdW-DF2": {"on_each_member's_sign": {"agree": 8, "disagree": 0}, "on_each_pair's_order": {"agree": 19, "disagree": 2, "too_close_to_tell": 7}, "mean_difference": -0.02, "mean_absolute_difference_as_percent_of_the_mean_size": 27.6, "mean_absolute_difference_in_changes_between_members_as_percent_of_their_mean_size": 55.5}}}, {"quantity": "the barrier, as the rise from the reactants to the highest of them, the top and the products, in eV", "methods_and_checks": ["Plane-wave PAW DFT. rev-vdW-DF2 made the structures and vibrations, from starts that learned potentials proposed, and r²SCAN+rVV10, optB88-vdW and RPBE are single points on those structures. optB88-vdW is close kin to rev-vdW-DF2, so their agreement shows little, and RPBE has no dispersion, so it binds large fragments too weakly. A star marks what is adsorbed. Each fragment is alone in its cell on a clean face, where a film that grows is crowded and rough. Energies are electronic, with no zero-point energy unless they say so. Against 15 barriers of small molecules on Ru, Rh, Ir and NiAl, derived from measurements (three are those of functionals that match molecular beams, one of them RPBE), the mean absolute error was 0.41 eV (46% of the mean size) in rev-vdW-DF2, 0.50 (55%) in r²SCAN+rVV10, 0.35 (39%) in optB88-vdW and 0.16 (18%) in RPBE. On average rev-vdW-DF2 put the 7 from the gas 0.56 eV (77%) too low, the 5 splittings on the surface 0.29 eV (31%) too low and the 3 recombinations 0.28 eV (22%) too high. In rev-vdW-DF2, 29 differences between them of over 0.2 eV (0.87 on average) were 58% off, and 86% had the right sign. So rev-vdW-DF2 missed our pass mark (0.2 eV and 25%, with differences under 50% off and 85% right in sign). RPBE met it. Trends between faces are barely tested. No measured case had a halogen, a precursor or a large ligand, or was on Mo or a silicide. In all 26 whole reactions that were checked against tabulated enthalpies (of metal halides, carbonyls and RuO₄), all four methods put the way from the gaseous precursor to the film too far uphill, by a mean 1.6 to 1.9 eV a molecule (47% to 57% of the mean size). Their spread doesn't show this error, and how it's shared among the steps is unknown."]}]}